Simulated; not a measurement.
{"formula": "AgPF6", "space_group": "R-3", "property": "band gap under pressure", "method": {"name": "r²SCAN, from cells of slightly less and more volume with the shape and atoms relaxed, at 0 K", "program": "dft", "known_error": "In our tests of r²SCAN on nine mostly stiff crystals without moments, the gap's dE/d ln V was on average 1.0 eV from the measured one and its dE/dP 7 meV per GPa, though a soft crystal's error per GPa can be many times that."}, "notes": ["The remaining notes are on the crystal's structure and ground state.", "r²SCAN puts Cu's and Ag's filled d levels too high, so such a compound's gap is typically 1 to 2 eV too narrow, and can close."], "caution": "Some of these results are doubtful; see the notes after them.", "values": {"gap_slope_with_pressure_meV_per_GPa": 14.2, "gap_slope_with_log_volume_eV": -0.29, "least_direct_gap_slope_with_log_volume_eV": -0.26, "hydrostatic_bulk_modulus_GPa": 20.2}, "structure": {"cell": {"a": 5.048, "c": 13.961}, "sites": [["Ag", "3a", 0, 0, 0], ["P", "3b", 0, 0, 0.5], ["F", "18f", 0.0516, 0.2838, 0.4332]], "relaxed_in": "r²SCAN", "starting_structure": "a calculated one from the Alexandria database"}, "ground_state": {"method": "r²SCAN", "program": "dft", "energy_above_hull_meV_per_atom": 0, "band_gap_eV": 4.01, "magnetic_order": "none"}, "notes_on_the_results": {"notes": ["With 2% less and more volume (steps of 0.02 in ln V), and the shape and atoms relaxed, the pressure changes by +0.44 and −0.37 GPa, which is a bulk modulus of 20.2 GPa. Each 1% of volume changes a by 0.37% and c by 0.27%.", "The r²SCAN gap changes by +6 meV when squeezed and by −5 meV when stretched, so dE/d ln V is −0.29 eV and dE/dP is 14.2 meV per GPa.", "The least direct gap changes by +6 meV when squeezed and by −5 meV when stretched, so its dE/d ln V is −0.26 eV and its dE/dP is 13.0 meV per GPa.", "A slope of under 1 eV in the volume is within the method's error, so even its sign is unsure.", "The remaining notes are on the crystal's structure and ground state.", "Learned potentials relaxed some other structures of this formula and put them higher, and DFT didn't calculate them, so one may still be lower."]}, "run_times": {"this_property": ["r²SCAN relaxation in a fixed cell, 7 runs (8 atoms, 432 k-points): from 4 s (1 step) to 13 s (4 steps) on 16 vCPUs, summing to 59 s.", "r²SCAN single point with band energies, 3 runs (8 atoms, 98 k-points): from 7 s (bands at 41 k-points) to 8 s (bands at 37 k-points) on 4 vCPUs (AMD EPYC), summing to 23 s.", "Together these used 17 vCPU-minutes."]}}